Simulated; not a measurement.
{"formula": "AcMgGeBr", "space_group": "R-3m", "property": "effective masses", "method": {"name": "r²SCAN+rVV10 without spin–orbit coupling or phonons, as the bare bands' conductivity masses, averaged over each edge's carriers at 300 K", "program": "The DFT code and BoltzTraP2 26.3.1", "known_error": "In our tests against HSE06 with spin–orbit coupling, r²SCAN's mean masses were 8% off for the electrons of 12 semiconductors and 13% off for the holes of nine, which were mostly too light."}, "notes": ["A carrier's mass is the harmonic mean over directions.", "The distance to the next band is the least at one k-point, among the states within 0.1 eV of the edge.", "Spin–orbit coupling on its heavy atoms can change the masses markedly.", "Spin–orbit coupling splits a degenerate valence top, and can make the holes' density-of-states mass lighter.", "Coordinates of k are in the reciprocal axes of the conventional cell.", "The remaining notes are on the crystal's structure and ground state.", "The gap in r²SCAN+rVV10 is typically 20 to 30% too narrow, by our tests."], "structure": {"cell": {"a": 4.559, "c": 40.787}, "sites": [["Ac", "6c", 0, 0, 0.0869], ["Mg", "6c", 0, 0, 0.3108], ["Ge", "6c", 0, 0, 0.3786], ["Br", "6c", 0, 0, 0.2013]], "relaxed_in": "r²SCAN+rVV10", "starting_structure": "a calculated one from the Alexandria database"}, "values": {"electron_mass_mₑ": 0.56, "electron_masses_by_direction_mₑ": {"in the ab plane": 0.51, "along c": 0.7}, "electron_density_of_states_mass_mₑ": 1.3, "effective_density_of_conduction_states_at_300_K_per_cm3": 3.8e+19, "conduction_bottom_at": "zone-boundary point k = (0.5, 0, 0.5)", "distance_to_the_next_conduction_band_eV": 0.15, "hole_mass_mₑ": 2.5, "hole_masses_by_direction_mₑ": {"in the ab plane": 1.7, "along c": 20}, "hole_density_of_states_mass_mₑ": 4.5, "effective_density_of_valence_states_at_300_K_per_cm3": 2.4e+20, "valence_top_at": "Γ", "distance_to_the_next_valence_band_eV": 0.0}, "ground_state": {"method": "r²SCAN+rVV10", "program": "dft", "energy_above_hull_meV_per_atom": 1, "magnetic_order": "none"}, "notes_on_the_results": {"notes": ["Two bands meet at the valence top, to within 5 meV."]}, "run_times": {"this_property": ["r²SCAN+rVV10 single point with band energies (8 atoms, 49 k-points, bands at 30 k-points): 42 s on 4 vCPUs (Intel Xeon).", "r²SCAN+rVV10 single point with band energies, 5 runs (8 atoms, 49 k-points): from 13 s (bands at 202 k-points) to 16 s (bands at 320 k-points) on 16 vCPUs (AMD EPYC), summing to 72 s.", "BoltzTraP2, band interpolation and Boltzmann transport (8 atoms, 6 bands, 685 irreducible k-points): 16 s on 4 vCPUs (Intel Xeon).", "Together these used 23 vCPU-minutes."]}}